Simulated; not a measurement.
{"formula": "Ce3WO6Cl3", "space_group": "P6_3/m", "property": "band gap", "method": {"name": "HSE06, without phonons or spin–orbit coupling", "program": "dft", "known_error": "We have no test on such magnets, and in our tests on 44 magnetic insulators of 3d metals HSE06 missed the measured gap by 0.7 eV on average."}, "notes": ["The least direct gap is taken within one spin.", "Spin–orbit coupling, which is left out, splits a partly filled f shell, and may change this gap markedly.", "The remaining notes are on the crystal's structure and ground state.", "r²SCAN+U can choose the wrong magnetic order, or give one to a crystal that really has none."], "caution": "The crystal's structure or ground state is in some doubt; see the notes after the results.", "values": {"band_gap_eV": 2.9, "gap_type": "indirect, but nearly direct", "valence_top_at": "L", "conduction_bottom_at": "Γ", "least_direct_gap_eV": 2.91, "least_direct_gap_at": "M", "band_gap_with_spin_orbit_eV": null, "sizes_of_the_largest_moments_within_atomic_spheres_μB": {"Ce": 0.94}}, "structure": {"cell": {"a": 9.39, "c": 5.413}, "sites": [["Ce", "6h", 0.406, 0.0892, 0.25], ["W", "2c", "1/3", "2/3", 0.25], ["O", "12i", 0.1621, 0.5274, 0.0216], ["Cl", "6h", 0.0478, 0.8055, 0.25]], "relaxed_in": "r²SCAN+U (U = 1 eV on Ce and 3 eV on W)", "starting_structure": "a calculated one from the Materials Project"}, "ground_state": {"method": "r²SCAN+U", "program": "dft", "energy_above_hull_meV_per_atom": 0, "band_gap_eV": 1.51, "band_gap_with_spin_orbit_eV": 1.45, "magnetic_order": "ferromagnetic", "kind_of_order_is_decided_in_this_method": false}, "notes_on_the_results": {"notes": ["Both edges belong to the majority spin.", "HSE06 with spin–orbit coupling isn't set up here for magnets. The change that the coupling makes in r²SCAN+U would leave a gap of 2.84 eV, but what it does to this partly filled shell there needn't hold in HSE06.", "The remaining notes are on the crystal's structure and ground state.", "The magnetic order is undecided, since the lowest states are too close to rank with confidence.", "An order of the f orbitals shifts atoms by up to 0.01 Å, which is averaged out in the structure that is given."]}, "run_times": {"this_property": ["HSE06 single point with band energies (26 atoms, 24 k-points, bands at 1 k-point, spin-polarised): 19 min on 16 vCPUs (Intel Xeon)."]}}